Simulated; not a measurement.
{"formula": "Zn4SeS3", "space_group": "P-43m", "property": "point defect", "of": {"defect": "F on Se's site"}, "method": {"name": "r²SCAN supercell at one k-point, searched from several starting structures in PBEsol, corrected for its size, and set against HSE06's band edges, with the energies of the states that are stable or nearly so from a larger supercell of 96 atoms", "program": "VASP 6.6.1, with our DFT code for the band edges and the permittivity, and pydefect 0.10.1 for the correction", "known_error": "Twenty donors' levels were 0.15 eV from measured ones on average, but the seven deeper than 0.1 eV were 0.4 off and the worst 1.4; formation energies were 0.5 eV off for Schottky and Frenkel pairs, nearly all in halides, and a like calculation of neutral oxygen vacancies was 0.8 eV off; those tests had no larger supercell."}, "notes": ["Charges from +1 to −1 were calculated, in a supercell of 48 atoms whose images lie 9.5 Å apart. There, at one mean-value k-point, away from Γ, VASP relaxed nine defect structures with PBEsol, and then, with r²SCAN, the best at each charge that the defect held. A relaxation stops, often at its first step in the second functional, once it is predicted to gain under 4 meV more in the first or 8 meV in the second, and that gain is counted. One that runs out of steps may have up to 50 meV left. The size correction (after Kumagai and Oba) uses a static permittivity of 8.8.", "The remaining notes are on the crystal's structure and ground state.", "The gap in r²SCAN is typically 20 to 30% too narrow, by our tests."], "caution": "Some of these results are doubtful; see the notes after them.", "values": {"host_band_gap_eV": 3.03, "stable_charges": [1, -1], "transition_levels": [{"charges": "+1/-1", "above_valence_band_eV": 2.34, "below_conduction_band_eV": 0.69}], "formation_energy_with_fermi_level_at_valence_band_top_eV": {"+1": -0.51, "-1": 4.17}, "formation_energy_with_fermi_level_in_mid_gap_eV": 1.0, "growth_for_these_energies": {"favours_the_defect": "most", "chemical_potentials_from_elements_at_0_K_eV": {"F": -3.89, "Se": -1.7}, "in_equilibrium_with": ["the phases into which the crystal would decompose, in its place", "elemental Zn", "solid ZnS from the Materials Project", "solid ZnF₂ from the Materials Project"]}}, "structure": {"cell": {"a": 5.459}, "sites": [["Zn", "4e", 0.2563, 0.2563, 0.2563], ["Se", "1a", 0, 0, 0], ["S", "3c", 0, 0.5, 0.5]], "relaxed_in": "r²SCAN", "starting_structure": "an ordered model of a disordered alloy, made by putting other elements into a structure from the Materials Project or the Crystallography Open Database and relaxing it with the learned potential PET-OMat"}, "ground_state": {"method": "r²SCAN", "program": "our DFT code", "energy_above_hull_meV_per_atom": 8, "magnetic_order": "none"}, "notes_on_the_results": {"notes": ["Aligned by the mean electrostatic potential, HSE06's valence-band top lies 0.42 eV below r²SCAN's, and its conduction-band bottom 0.20 eV above r²SCAN's, whose gap is 2.41 eV with the supercell's settings. Unless it is said below, a deep level stays put while those edges move, so its depth changes by that edge's shift.", "With r²SCAN, VASP also relaxed the states that are stable or nearly so in a larger supercell, of 96 atoms whose images lie 13.4 Å apart, and corrected them likewise. That changed their energies by 0.00 eV at +1, −0.05 eV at 0, −0.06 eV at 0 with the electron trapped and −0.07 eV at −1. The results include those changes, while the structures, the relaxation that follows a capture and any other state's energy are the first cell's. Counting from the valence-band top, the first cell alone gave (+1/−1) at 2.37 eV.", "The level (+1/−1) takes more than one electron at once (negative U), and there the charge 0 lies 0.16 eV higher with its electron self-trapped (and its self-interaction taken out).", "At a charge of +1, it has 2 Zn at 2.07 Å, where Se had 4 Zn at 2.42 Å, and lies 0.4 Å off the site. At a charge of −1, it has 2 Zn at 1.98 Å, where Se had 4 Zn at 2.42 Å, and lies 1.1 Å off the site, and one Zn atom has moved 1.0 Å towards the defect's site.", "These energies put the crystal 8 meV per atom above its competing phases of other formulas, which is within the functional's error, so it is taken as level with them, which narrows the chemical potentials' range or fixes them.", "The following capture's numbers are only for information, and aren't settled, since one of its two states is never stable. At a charge of 0 the defect can capture a hole from the valence-band top, which frees 2.50 eV. The atoms then move, by 8.3 amu^½ Å in mass-weighted distance, and give 1.31 eV to phonons, so the emission peaks at 1.19 eV. Of that relaxation, 0.14 eV is the correction for the cell's size, mostly for the ions' polarisation beyond it. The motion and its forces are only those within the cell. By the forces that set off that motion, the phonons' mean energy is 21 meV, and so the Huang–Rhys factor is 61. That makes the band 0.39 eV wide at half its height in the cold, and 0.63 eV at 300 K. The two states' parabolas cross 0.27 eV up, which is the classical barrier to capture without light. Any error in HSE06's gap passes into these energies. This capture is at the level (+1/0), 2.50 eV above the valence-band top and 0.53 eV below the conduction-band bottom. That isn't among the levels above, since the state at a charge of 0 misses being stable by 0.16 eV where it comes nearest. In that state the electron traps itself. It is shared by two Zn, which close from 4.42 to 3.15 Å and hold 24% and 19% of its orbital.", "With the Fermi level at the valence-band top, the formation energy is 1.99 eV at a charge of 0. By these runs that charge is never stable.", "F₂ is taken as no richer than at 1000 K and 1 bar, and all else is at 0 K. With the Fermi level less than 0.51 eV above the valence-band top its energy is below zero, so it would form until it had pushed the Fermi level back.", "Only the nearest neighbours are listed, so longer bonds may be left out. HSE06 often makes so wide a gap too narrow, by a few tenths of an eV or, in the widest, by over 2 eV, so levels may lie further from one edge or both than is given, and one just inside the true gap may be missed. The edges' error also passes into the formation energies of charged states, and of those with a shallow or localised carrier."]}, "run_times": {"this_property": ["Our DFT code, r²SCAN single point (8 atoms, 54 k-points): 4 s on 4 vCPUs (AMD EPYC).", "Our DFT code, HSE06 single point with band energies (8 atoms, 54 k-points, bands at 1 k-point): 17 s on 16 vCPUs (AMD EPYC).", "Our DFT code, r²SCAN single point with band energies (8 atoms, 108 k-points, bands at 4 k-points): 7 s on 4 vCPUs (AMD EPYC).", "Our DFT code, r²SCAN DFPT Γ-point phonons, permittivity and Born charges with their ground state (8 atoms, 5×5×5 k-mesh, 5×5×5 k-mesh for the density and further k-points of its own for the field's response): 19 s on 16 vCPUs (AMD EPYC).", "pydefect, finite-size charge corrections, 18 runs: 2 to 3 s each on 4 vCPUs (AMD EPYC), summing to 46 s.", "Its runs, timed or not, include those on the perfect crystal, and any on an element, but not those behind its hull of competing phases."]}}